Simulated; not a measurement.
{"material": "amorphous SiO₂/largely crystalline HfO₂ with an oxide layer of 75% Pr and 25% Zr", "family": "dipole layers between amorphous silica and largely crystalline hafnia", "design": {"dopant": "Zr", "codopant": "Pr", "share": 75}, "added_cations_1e14_per_cm2": {"Pr": 5.44, "Zr": 1.81}, "method": "Learned potentials made this structure. NEP89 quenched the two films, and PET-MAD relaxed them, and then, with every mass set to 25 u, melted the middle of the stack at 5000 K, held it at 3200 K for 4.5 ps, cooled it to 1400 K in 9 ps and then to 100 K, and relaxed it. r²SCAN in our DFT code at 500 eV (PAW, Γ point, dipole correction) then relaxed it for up to 12 steps, towards 0.12 eV/Å. Atoms tagged 0 stayed where the potentials put them, and those tagged 2 moved as one body. The undoped stacks' and crystalline oxides' values were calculated beforehand in our DFT code, with the same PAW files. A threshold shift is the vacuum step of a blank, which is the same stack with a layer of HfO₂, less this stack's. The learned potential is poor for open 4f shells, so it melted La in place of Pr, and only the DFT relaxation tells the two apart. There Pr is trivalent, with its 4f electrons held in the core, so their levels are left out of the gap.", "check_against_measurements": "This method missed its check: for six elements, differences between mean shifts were 0.32 V off, where 0.25 was allowed and predicting no change gives 0.44. That supports a large change's direction, and not its size. The other quantities are unchecked. No measured shift was compared for Pr. No measured shift was compared for Zr.", "limits": "There is no silicon channel, gate metal or fixed charge, and the layer was put at the interface by hand. The potentials have no explicit long-range electrostatics. PET-MAD's energies favour large dipoles more than r²SCAN's do, so it probably exaggerates differences between layers. The slab's free faces can set its gap. The melt's height is fixed by an assumed volume for each oxide, which the added thickness mostly repeats.", "note": "This is one small glass. Its step scatters from glass to glass by 0.6 to 1.2 V, depending on the layer, so only the mean of many is a prediction. A state's shares are as our DFT code divides it among the atoms, and another division would give other shares.", "caution": "Some of these results are doubtful; see the notes after them.", "zero_of_the_shifts": "The blank only adds HfO₂ to HfO₂, which should shift nothing, yet its vacuum step lies 0.26 ± 0.05 V from that of the stack with no layer, for an unknown cause. So the zero of these shifts is unsure by about that much, and those from the blank were mostly more negative than the measured ones.", "threshold_shift_of_all_cells_V": {"mean": -0.411, "standard_error": 0.062, "cells": 128, "mean_from_the_stack_with_no_layer": -0.146}, "r2SCAN": {"vacuum_step_hafnia_less_silica_eV": -0.49, "slab_gap_eV": 3.833, "highest_filled_state_shares": {"O": 0.95, "Si": 0.0, "Hf": 0.04, "Zr": 0.0, "Pr": 0.0}, "lowest_empty_state_shares": {"O": 0.4, "Si": 0.01, "Hf": 0.58, "Zr": 0.0, "Pr": 0.01}, "threshold_shift_V": -0.8, "largest_force_left_eV_per_angstrom": 0.567, "dopants": {"Pr": {"effective_coordination_number": 4.77, "oxygen_bond_angstrom": 2.39, "share_of_its_oxygens_on_Si": 0.59, "share_of_its_oxygens_on_Hf": 0.41}, "Zr": {"effective_coordination_number": 5.65, "oxygen_bond_angstrom": 2.1, "share_of_its_oxygens_on_Si": 0.25, "share_of_its_oxygens_on_Hf": 0.83}}, "Si_O_Si_bridges": 38, "oxygens_on_one_Si": 20, "O_O_bonds": 0}, "structure_from_the_learned_potentials": {"cell_angstrom": [10.5, 10.5, 29.0], "elements": "O Si O Si O O O Si Si Si Si O O O O O O O Si O O O O O O O O Si Si O O O Si Si Si Si O O O O O Si O Si Si O O Si O O O Si Si Si O O Si O O O O O O O O O O Si Si O O Si O O O Hf Hf O O O O Hf Hf O O Hf O O O Hf Hf O Hf O O O O O O Hf Hf Hf O Hf Hf O O O O O O O O O Hf Hf Hf O O O O Hf Hf O O O Hf O O Hf O Hf Hf O Hf O O O O Hf O O O O O O O O O O Zr O O O O Pr Pr O Pr Zr O Pr Pr O Pr", "tags": "000111001000100001110011001000101100001100001110000111111100111110111110122111221122221221111121112222111211111111122221222222111121212122122222111111111111111111111", "positions_angstrom": [[5.39, 8.342, 5.634], [2.246, 3.444, 5.718], [2.34, 6.485, 7.702], [3.592, 9.047, 10.733], [8.971, 5.489, 10.3], [2.467, 2.179, 18.151], [1.194, 2.421, 5.0], [0.856, 8.887, 6.217], [7.743, 4.488, 9.891], [4.861, 2.137, 6.333], [2.404, 6.354, 6.073], [0.125, 1.775, 7.326], [0.629, 9.027, 12.482], [1.341, 10.381, 5.779], [5.27, 7.155, 7.95], [6.27, 3.005, 6.345], [5.158, 4.375, 8.193], [3.69, 2.92, 10.226], [2.729, 1.622, 10.626], [8.512, 3.147, 13.689], [3.773, 2.955, 5.426], [7.704, 4.504, 8.228], [6.81, 6.504, 13.984], [10.182, 3.916, 16.651], [3.962, 6.274, 5.704], [1.108, 8.76, 7.814], [2.53, 8.094, 9.883], [6.443, 4.4, 7.197], [5.823, 9.786, 6.248], [7.312, 9.922, 5.659], [7.596, 0.369, 10.138], [1.628, 7.661, 5.478], [7.014, 2.582, 13.649], [7.224, 1.825, 10.712], [0.986, 2.712, 8.306], [5.941, 8.342, 8.805], [6.418, 5.698, 6.205], [5.719, 9.681, 7.877], [3.409, 0.136, 10.398], [9.775, 9.481, 10.187], [4.353, 1.982, 7.884], [0.433, 1.247, 5.822], [5.031, 0.62, 5.774], [8.786, 10.09, 6.212], [9.699, 9.555, 11.881], [5.108, 8.518, 10.216], [3.388, 8.63, 12.257], [1.553, 7.498, 8.716], [9.752, 8.802, 5.949], [9.444, 0.815, 5.36], [1.853, 4.984, 5.383], [5.648, 1.035, 15.909], [0.017, 5.099, 10.046], [9.879, 6.231, 20.331], [1.211, 1.921, 14.852], [6.924, 1.493, 14.908], [6.413, 6.184, 15.498], [6.124, 2.41, 9.692], [0.121, 3.906, 8.953], [8.699, 10.322, 7.827], [7.513, 8.361, 9.235], [6.506, 5.142, 10.637], [4.262, 1.723, 15.49], [0.56, 6.574, 9.567], [1.502, 1.798, 9.55], [2.088, 3.343, 7.317], [2.307, 1.806, 12.168], [8.446, 9.765, 9.324], [4.794, 3.011, 9.044], [8.339, 3.03, 10.519], [9.631, 0.598, 12.36], [5.295, 6.881, 6.348], [6.764, 1.715, 12.24], [7.776, 0.525, 23.995], [7.448, 9.275, 22.182], [5.436, 5.633, 19.794], [2.609, 6.579, 19.193], [9.197, 6.742, 17.361], [10.216, 0.53, 23.944], [4.919, 9.281, 21.986], [0.158, 1.462, 17.922], [8.582, 4.766, 17.519], [1.085, 4.025, 22.471], [2.525, 4.023, 23.997], [4.966, 7.529, 23.944], [8.921, 5.775, 23.571], [7.06, 5.721, 18.608], [7.776, 4.025, 24.0], [2.198, 2.275, 22.183], [6.561, 2.114, 19.29], [2.676, 6.303, 15.484], [3.31, 8.012, 20.258], [1.333, 2.904, 16.564], [6.076, 0.489, 20.361], [2.526, 0.524, 23.997], [8.896, 7.532, 20.107], [0.032, 9.746, 15.781], [8.737, 0.781, 19.907], [7.448, 2.276, 22.184], [3.67, 5.774, 23.572], [3.671, 9.273, 23.571], [6.335, 4.026, 22.472], [8.358, 2.884, 18.482], [10.028, 2.377, 19.718], [4.681, 9.446, 19.862], [2.198, 9.275, 22.182], [2.574, 4.3, 15.934], [0.739, 9.11, 18.499], [5.787, 3.604, 13.713], [9.569, 4.898, 19.528], [0.747, 0.542, 20.314], [6.445, 3.955, 20.433], [4.762, 6.343, 15.615], [5.961, 9.062, 18.346], [2.007, 0.226, 18.635], [1.084, 0.525, 22.472], [8.922, 2.275, 23.572], [10.216, 4.03, 23.941], [10.17, 2.282, 21.987], [4.844, 2.872, 18.874], [7.776, 7.525, 23.996], [1.086, 7.525, 22.469], [8.921, 9.275, 23.571], [2.525, 7.523, 23.995], [10.17, 9.284, 21.985], [10.169, 5.784, 21.986], [7.443, 7.71, 18.45], [1.712, 6.706, 17.374], [6.142, 7.508, 20.33], [3.227, 2.761, 19.964], [2.198, 5.773, 22.182], [9.75, 9.567, 19.851], [6.335, 7.525, 22.471], [6.434, 1.29, 17.357], [6.335, 0.524, 22.47], [3.351, 0.629, 20.096], [7.448, 5.774, 22.185], [10.217, 7.53, 23.942], [7.202, 4.893, 16.081], [3.671, 2.274, 23.573], [4.92, 2.28, 21.988], [4.966, 4.029, 23.944], [4.966, 0.526, 23.943], [4.919, 5.783, 21.987], [3.518, 9.586, 18.003], [0.724, 4.743, 11.438], [1.209, 3.479, 20.272], [8.51, 8.534, 12.241], [3.46, 4.872, 19.886], [4.423, 6.686, 18.25], [4.78, 8.398, 16.707], [6.746, 7.487, 16.491], [2.836, 5.617, 13.582], [0.82, 6.994, 20.272], [8.73, 9.292, 18.048], [1.854, 9.986, 14.282], [6.854, 7.063, 11.926], [3.084, 8.406, 15.522], [10.414, 2.638, 12.701], [0.164, 7.947, 16.724], [5.539, 9.937, 15.705], [3.628, 3.316, 13.898], [8.787, 0.717, 16.682], [0.882, 7.169, 14.888], [1.542, 6.906, 12.329]]}, "structure_after_r2SCAN": {"cell_angstrom": [10.5, 10.5, 29.0], "elements": "O Si O Si O O O Si Si Si Si O O O O O O O Si O O O O O O O O Si Si O O O Si Si Si Si O O O O O Si O Si Si O O Si O O O Si Si Si O O Si O O O O O O O O O O Si Si O O Si O O O Hf Hf O O O O Hf Hf O O Hf O O O Hf Hf O Hf O O O O O O Hf Hf Hf O Hf Hf O O O O O O O O O Hf Hf Hf O O O O Hf Hf O O O Hf O O Hf O Hf Hf O Hf O O O O Hf O O O O O O O O O O Zr O O O O Pr Pr O Pr Zr O Pr Pr O Pr", "tags": "000111001000100001110011001000101100001100001110000111111100111110111110122111221122221221111121112222111211111111122221222222111121212122122222111111111111111111111", "positions_angstrom": [[5.39, 8.342, 5.634], [2.246, 3.444, 5.718], [2.34, 6.485, 7.702], [3.604, 9.022, 10.728], [8.93, 5.468, 10.267], [2.41, 2.164, 17.79], [1.194, 2.421, 5.0], [0.856, 8.887, 6.217], [7.74, 4.404, 9.872], [4.861, 2.137, 6.333], [2.404, 6.354, 6.073], [0.125, 1.775, 7.326], [0.871, 9.37, 12.324], [1.341, 10.381, 5.779], [5.27, 7.155, 7.95], [6.27, 3.005, 6.345], [5.158, 4.375, 8.193], [3.781, 2.871, 10.245], [2.797, 1.567, 10.565], [8.489, 3.1, 13.542], [3.773, 2.955, 5.426], [7.704, 4.504, 8.228], [6.842, 6.57, 13.668], [10.225, 4.068, 16.314], [3.962, 6.274, 5.704], [1.108, 8.76, 7.814], [2.544, 8.074, 9.874], [6.443, 4.4, 7.197], [5.823, 9.786, 6.248], [7.312, 9.922, 5.659], [7.541, 0.284, 10.098], [1.628, 7.661, 5.478], [6.971, 2.604, 13.474], [7.248, 1.773, 10.623], [0.986, 2.712, 8.306], [5.941, 8.342, 8.805], [6.418, 5.698, 6.205], [5.719, 9.681, 7.877], [3.474, 0.103, 10.284], [9.832, 9.497, 10.084], [4.353, 1.982, 7.884], [0.433, 1.247, 5.822], [5.031, 0.62, 5.774], [8.786, 10.09, 6.212], [9.871, 9.578, 11.782], [5.137, 8.482, 10.224], [3.391, 8.724, 12.266], [1.553, 7.498, 8.716], [9.752, 8.802, 5.949], [9.444, 0.815, 5.36], [1.853, 4.984, 5.383], [5.524, 0.948, 15.557], [-0.006, 5.106, 10.034], [9.803, 6.258, 19.92], [1.131, 1.994, 14.525], [6.849, 1.437, 14.646], [6.362, 6.206, 15.144], [6.229, 2.398, 9.536], [0.121, 3.906, 8.953], [8.699, 10.322, 7.827], [7.53, 8.328, 9.212], [6.504, 5.043, 10.619], [4.119, 1.595, 15.053], [0.519, 6.585, 9.541], [1.542, 1.812, 9.538], [2.088, 3.343, 7.317], [2.377, 1.734, 12.106], [8.463, 9.744, 9.299], [4.841, 2.999, 9.032], [8.396, 2.956, 10.458], [9.42, 0.551, 12.193], [5.295, 6.881, 6.348], [6.66, 1.728, 12.09], [7.7, 0.549, 23.573], [7.371, 9.299, 21.759], [5.403, 5.65, 19.383], [2.542, 6.508, 18.862], [9.149, 6.834, 17.003], [10.14, 0.554, 23.522], [4.843, 9.306, 21.563], [0.08, 1.541, 17.524], [8.552, 4.84, 17.114], [1.009, 4.049, 22.048], [2.449, 4.048, 23.574], [4.89, 7.554, 23.521], [8.845, 5.799, 23.148], [7.024, 5.76, 18.214], [7.699, 4.049, 23.577], [2.122, 2.299, 21.76], [6.53, 2.094, 18.88], [2.63, 6.227, 15.206], [3.264, 7.961, 19.876], [1.284, 2.943, 16.247], [5.988, 0.483, 19.952], [2.45, 0.548, 23.574], [8.835, 7.567, 19.716], [0.151, 9.797, 15.472], [8.615, 0.909, 19.507], [7.372, 2.3, 21.761], [3.594, 5.798, 23.149], [3.595, 9.298, 23.148], [6.259, 4.051, 22.049], [8.279, 2.916, 17.97], [9.945, 2.475, 19.303], [4.573, 9.459, 19.466], [2.122, 9.299, 21.76], [2.64, 4.241, 15.636], [0.601, 9.136, 18.185], [5.782, 3.654, 13.559], [9.474, 4.898, 19.153], [0.616, 0.603, 19.905], [6.387, 3.957, 20.006], [4.715, 6.328, 15.227], [5.835, 9.06, 17.945], [1.894, 0.228, 18.253], [1.008, 0.549, 22.049], [8.845, 2.3, 23.15], [10.14, 4.054, 23.518], [10.094, 2.306, 21.564], [4.788, 2.789, 18.486], [7.7, 7.549, 23.574], [1.009, 7.549, 22.046], [8.845, 9.299, 23.149], [2.449, 7.548, 23.572], [10.093, 9.308, 21.562], [10.093, 5.808, 21.563], [7.374, 7.758, 18.065], [1.631, 6.661, 17.068], [6.089, 7.53, 19.916], [3.192, 2.737, 19.591], [2.122, 5.798, 21.76], [9.614, 9.654, 19.475], [6.259, 7.549, 22.048], [6.3, 1.175, 17.002], [6.258, 0.549, 22.048], [3.22, 0.595, 19.734], [7.372, 5.798, 21.762], [10.14, 7.554, 23.519], [7.151, 4.918, 15.714], [3.594, 2.298, 23.15], [4.844, 2.305, 21.566], [4.889, 4.053, 23.521], [4.89, 0.551, 23.52], [4.843, 5.808, 21.564], [3.39, 9.579, 17.618], [0.64, 4.733, 11.439], [1.148, 3.53, 19.854], [9.071, 8.229, 12.137], [3.452, 4.818, 19.505], [4.334, 6.649, 17.851], [4.673, 8.34, 16.37], [6.66, 7.509, 16.133], [2.762, 5.632, 13.296], [0.756, 6.983, 19.86], [8.577, 9.408, 17.696], [2.243, 10.214, 14.077], [7.15, 7.03, 11.657], [2.909, 8.328, 15.272], [10.395, 2.562, 12.549], [0.183, 7.982, 16.34], [5.318, 9.874, 15.256], [3.6, 3.41, 13.583], [8.723, 0.759, 16.314], [0.75, 6.988, 14.589], [1.243, 7.027, 12.337]]}, "notes_on_the_results": {"known_limit": "Where our DFT code holds a lanthanide's 4f shell in the core, it uses pslibrary's PAW files with an added f projector. That projector was set by agreement with VASP, so a repeat in VASP isn't wholly independent. "}, "run_times": ["melt and quench of 2 cells with the learned potential PET-MAD, 64 runs (165 atoms): 2,134 to 5,197 s each on 4 vCPUs (AMD EPYC, Intel Xeon).", "r²SCAN relaxation in our DFT code, 128 runs (165 atoms): 143 to 984 s each on 16 vCPUs (AMD EPYC, Intel Xeon).", "HSE06 single point in our DFT code, 4 runs (165 atoms): 661 to 1,002 s each on 16 vCPUs (AMD EPYC, Intel Xeon)."]}